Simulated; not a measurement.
{"material": "amorphous SiO₂/largely crystalline HfO₂ with an oxide layer of 50% In and 50% Th", "family": "dipole layers between amorphous silica and largely crystalline hafnia", "design": {"dopant": "Th", "codopant": "In", "share": 50}, "added_cations_1e14_per_cm2": {"In": 3.63, "Th": 3.63}, "method": "Learned potentials made this structure. NEP89 quenched the two films, and PET-MAD relaxed them, and then, with every mass set to 25 u, melted the middle of the stack at 5000 K, held it at 3200 K for 4.5 ps, cooled it to 1400 K in 9 ps and then to 100 K, and relaxed it. r²SCAN at 500 eV (PAW, Γ point, dipole correction) then relaxed it for up to 12 steps, towards 0.12 eV/Å. Atoms tagged 0 stayed where the potentials put them, and those tagged 2 moved as one body. The undoped stacks' and crystalline oxides' values were calculated beforehand in the DFT code, with the same PAW files. A threshold shift is the vacuum step of a blank, which is the same stack with a layer of HfO₂, less this stack's.", "check_against_measurements": "This method missed its check: for six elements, differences between mean shifts were 0.32 V off, where 0.25 was allowed and predicting no change gives 0.44. That supports a large change's direction, and not its size. The other quantities are unchecked. No measured shift was compared for In. No measured shift was compared for Th.", "limits": "There is no silicon channel, gate metal or fixed charge, and the layer was put at the interface by hand. The potentials have no explicit long-range electrostatics. PET-MAD's energies favour large dipoles more than r²SCAN's do, so it probably exaggerates differences between layers. The slab's free faces can set its gap. The melt's height is fixed by an assumed volume for each oxide, which the added thickness mostly repeats.", "note": "This is one small glass. Its step scatters from glass to glass by 0.6 to 1.2 V, depending on the layer, so only the mean of many is a prediction. A state's shares are as the DFT code divides it among the atoms, and another division would give other shares.", "zero_of_the_shifts": "The blank only adds HfO₂ to HfO₂, which should shift nothing, yet its vacuum step lies 0.26 ± 0.05 V from that of the stack with no layer, for an unknown cause. So the zero of these shifts is unsure by about that much, and those from the blank were mostly more negative than the measured ones. This layer's mean shift is negative from the blank and positive from the stack with no layer, so the calculation doesn't show which way it moves a threshold.", "threshold_shift_of_all_cells_V": {"mean": -0.2, "standard_error": 0.065, "cells": 126, "mean_from_the_stack_with_no_layer": 0.063}, "r2SCAN": {"vacuum_step_hafnia_less_silica_eV": 0.239, "slab_gap_eV": 2.583, "highest_filled_state_shares": {"Si": 0.0, "O": 0.96, "Hf": 0.04, "Th": 0.0, "In": 0.0}, "lowest_empty_state_shares": {"Si": 0.05, "O": 0.53, "Hf": 0.01, "Th": 0.02, "In": 0.39}, "threshold_shift_V": -2.105, "largest_force_left_eV_per_angstrom": 0.189, "dopants": {"In": {"effective_coordination_number": 4.59, "oxygen_bond_angstrom": 2.127, "share_of_its_oxygens_on_Si": 0.56, "share_of_its_oxygens_on_Hf": 0.56}, "Th": {"effective_coordination_number": 5.59, "oxygen_bond_angstrom": 2.355, "share_of_its_oxygens_on_Si": 0.42, "share_of_its_oxygens_on_Hf": 0.79}}, "Si_O_Si_bridges": 36, "oxygens_on_one_Si": 24, "O_O_bonds": 0}, "structure_from_the_learned_potentials": {"cell_angstrom": [10.5, 10.5, 30.0], "elements": "Si O O O O Si O Si O O O O O O O O Si O O O O Si Si O Si Si Si Si O O O O O O O O O Si O O O Si Si O O O Si O Si Si Si Si O O Si O O O O O O O Si Si O O Si Si O Si O O O O O O O Hf O O O O O O Hf Hf Hf Hf Hf Hf Hf O O Hf Hf Hf Hf Hf Hf Hf Hf Hf Hf O O O O O Hf O O O Hf O O Hf O O O O O O O O O O O O O Hf O O Hf O O O O O Hf O O O O O O Th O Th O O O O O O O O In In In O In Th O O Th O", "tags": "0000011001100101111111111000100010000001101111100111010010010100111111102211121211121211122221211111122122122111212211122212221222112222111221121111111111111111111111", "positions_angstrom": [[9.438, 1.567, 7.611], [3.667, 6.087, 7.77], [10.252, 8.343, 5.991], [7.912, 2.169, 7.764], [0.241, 3.894, 8.892], [10.16, 9.395, 11.958], [6.303, 3.126, 14.451], [0.986, 3.529, 7.519], [6.335, 0.138, 7.526], [8.751, 2.576, 10.774], [3.626, 1.809, 10.536], [3.45, 8.221, 9.294], [4.907, 9.695, 5.634], [0.905, 2.044, 11.272], [9.073, 8.654, 8.49], [8.586, 6.725, 14.315], [0.711, 2.844, 17.935], [8.35, 1.623, 13.582], [1.574, 5.744, 10.161], [3.616, 6.841, 13.254], [5.302, 5.801, 14.893], [6.58, 6.252, 10.814], [6.738, 1.864, 13.46], [9.236, 9.01, 13.204], [0.074, 5.242, 9.799], [6.342, 1.71, 7.881], [2.511, 9.424, 8.704], [1.383, 8.343, 6.194], [9.712, 8.603, 15.764], [2.467, 2.821, 7.641], [5.47, 8.047, 7.574], [5.261, 2.635, 7.065], [8.126, 4.177, 12.857], [9.355, 0.16, 6.83], [1.267, 4.969, 6.845], [10.402, 2.577, 6.755], [9.43, 6.233, 9.231], [3.481, 10.419, 6.046], [10.253, 1.352, 9.005], [1.849, 10.038, 9.989], [5.301, 6.486, 9.81], [2.72, 5.62, 6.524], [4.854, 9.834, 13.568], [9.954, 4.787, 11.224], [5.937, 2.122, 9.425], [6.297, 6.174, 12.392], [9.671, 7.92, 14.332], [7.583, 8.795, 6.245], [6.082, 9.27, 6.71], [5.078, 2.529, 10.743], [4.504, 7.204, 14.569], [9.009, 7.689, 9.759], [2.229, 6.995, 5.76], [9.57, 0.184, 11.246], [9.071, 9.065, 6.901], [2.196, 9.582, 5.475], [1.939, 4.877, 12.739], [1.453, 8.596, 7.8], [3.56, 4.339, 5.857], [7.572, 7.53, 10.459], [3.37, 10.364, 7.686], [10.148, 8.121, 10.879], [4.518, 7.212, 8.583], [3.714, 2.834, 6.544], [10.18, 3.395, 14.529], [9.016, 1.456, 16.078], [9.644, 1.86, 14.556], [8.481, 4.069, 11.315], [2.456, 4.839, 15.292], [10.016, 1.585, 10.576], [4.411, 3.986, 11.268], [3.457, 1.497, 5.614], [0.213, 9.87, 22.498], [3.717, 2.096, 22.706], [8.94, 3.51, 20.878], [10.283, 5.838, 19.422], [2.826, 2.087, 13.273], [7.216, 0.624, 24.087], [4.3, 7.549, 18.253], [7.211, 9.869, 22.5], [6.008, 0.461, 13.814], [8.712, 7.548, 18.341], [1.947, 3.227, 20.977], [5.463, 7.03, 24.518], [7.205, 5.38, 14.088], [3.715, 0.622, 24.086], [9.18, 5.779, 17.546], [3.647, 3.939, 20.099], [2.365, 1.093, 15.139], [1.964, 8.461, 22.983], [8.964, 3.214, 23.002], [8.962, 4.588, 24.472], [1.965, 1.774, 24.522], [0.682, 5.113, 14.472], [5.464, 8.46, 22.982], [0.096, 8.004, 19.501], [3.67, 7.85, 20.106], [3.327, 9.115, 17.211], [7.921, 3.082, 16.896], [7.106, 4.324, 20.357], [4.481, 2.111, 17.574], [7.213, 5.88, 24.097], [3.713, 5.881, 24.097], [1.625, 7.663, 18.136], [8.963, 7.029, 24.518], [5.462, 9.835, 24.45], [1.783, 9.905, 16.263], [1.962, 4.588, 24.471], [5.465, 3.212, 23.003], [5.446, 3.34, 20.803], [3.73, 2.556, 15.73], [1.342, 1.826, 16.903], [0.213, 5.88, 24.096], [3.174, 9.709, 19.192], [3.712, 4.62, 22.518], [0.215, 0.624, 24.086], [1.729, 8.453, 20.814], [4.224, 9.618, 12.081], [3.536, 10.203, 14.421], [0.213, 4.622, 22.516], [5.464, 4.588, 24.471], [7.214, 4.622, 22.516], [1.6, 4.078, 18.536], [0.214, 2.098, 22.707], [8.967, 9.833, 24.451], [1.963, 7.03, 24.516], [3.532, 7.54, 15.809], [3.714, 7.344, 22.701], [0.213, 7.343, 22.699], [8.964, 8.459, 22.983], [0.19, 9.936, 18.827], [9.856, 3.588, 17.462], [1.966, 3.212, 23.003], [8.965, 1.772, 24.524], [7.214, 7.343, 22.7], [7.216, 2.098, 22.708], [0.298, 2.143, 19.364], [0.262, 5.849, 16.326], [0.234, 4.138, 20.374], [5.467, 1.773, 24.525], [1.965, 9.835, 24.451], [4.359, 0.231, 16.961], [9.08, 8.368, 20.844], [3.709, 9.869, 22.498], [0.41, 0.882, 14.406], [1.789, 0.508, 20.244], [6.088, 2.209, 11.997], [3.989, 3.935, 13.877], [6.425, 6.054, 20.134], [7.355, 4.845, 10.425], [7.832, 4.413, 18.481], [4.276, 4.153, 18.174], [7.92, 4.874, 16.011], [0.523, 7.08, 13.708], [5.43, 8.472, 20.813], [1.221, 9.393, 12.429], [2.599, 0.451, 11.725], [10.338, 10.277, 16.734], [2.303, 3.556, 11.107], [6.429, 2.167, 17.703], [7.279, 7.859, 20.086], [2.753, 5.856, 17.444], [5.47, 8.451, 14.214], [3.071, 5.876, 19.96], [2.116, 7.316, 11.845], [3.383, 1.92, 19.296]]}, "structure_after_r2SCAN": {"cell_angstrom": [10.5, 10.5, 30.0], "elements": "Si O O O O Si O Si O O O O O O O O Si O O O O Si Si O Si Si Si Si O O O O O O O O O Si O O O Si Si O O O Si O Si Si Si Si O O Si O O O O O O O Si Si O O Si Si O Si O O O O O O O Hf O O O O O O Hf Hf Hf Hf Hf Hf Hf O O Hf Hf Hf Hf Hf Hf Hf Hf Hf Hf O O O O O Hf O O O Hf O O Hf O O O O O O O O O O O O O Hf O O Hf O O O O O Hf O O O O O O Th O Th O O O O O O O O In In In O In Th O O Th O", "tags": "0000011001100101111111111000100010000001101111100111010010010100111111102211121211121211122221211111122122122111212211122212221222112222111221121111111111111111111111", "positions_angstrom": [[9.438, 1.567, 7.611], [3.667, 6.087, 7.77], [10.252, 8.343, 5.991], [7.912, 2.169, 7.764], [0.241, 3.894, 8.892], [10.016, 9.354, 11.967], [6.242, 2.78, 14.612], [0.986, 3.529, 7.519], [6.335, 0.138, 7.526], [8.642, 2.513, 10.664], [3.521, 1.714, 10.501], [3.45, 8.221, 9.294], [4.907, 9.695, 5.634], [0.815, 2.033, 11.254], [9.073, 8.654, 8.49], [8.778, 6.262, 14.039], [0.243, 2.564, 17.881], [8.164, 1.356, 13.447], [1.502, 5.672, 10.291], [3.417, 6.592, 13.212], [5.131, 5.541, 14.772], [6.565, 6.253, 10.776], [6.552, 1.61, 13.467], [9.073, 8.791, 13.124], [0.002, 5.208, 9.863], [6.342, 1.71, 7.881], [2.511, 9.424, 8.704], [1.383, 8.343, 6.194], [9.326, 8.297, 15.664], [2.467, 2.821, 7.641], [5.47, 8.047, 7.574], [5.261, 2.635, 7.065], [7.774, 3.928, 12.731], [9.355, 0.16, 6.83], [1.267, 4.969, 6.845], [10.402, 2.577, 6.755], [9.43, 6.233, 9.231], [3.481, 10.419, 6.046], [10.253, 1.352, 9.005], [1.829, 9.953, 10.018], [5.275, 6.488, 9.801], [2.72, 5.62, 6.524], [4.624, 9.562, 13.608], [9.778, 4.723, 11.235], [5.884, 2.06, 9.431], [6.306, 6.207, 12.348], [9.585, 7.684, 14.219], [7.583, 8.795, 6.245], [6.082, 9.27, 6.71], [4.962, 2.446, 10.73], [4.287, 6.936, 14.553], [8.996, 7.681, 9.746], [2.229, 6.995, 5.76], [9.458, 0.144, 11.225], [9.071, 9.065, 6.901], [2.196, 9.582, 5.475], [1.745, 4.397, 12.832], [1.453, 8.596, 7.8], [3.56, 4.339, 5.857], [7.543, 7.53, 10.402], [3.37, 10.364, 7.686], [10.122, 8.123, 10.848], [4.518, 7.212, 8.583], [3.714, 2.834, 6.544], [9.831, 3.246, 14.462], [8.653, 1.238, 15.963], [9.393, 1.676, 14.503], [8.314, 3.975, 11.242], [2.162, 4.721, 15.272], [9.935, 1.545, 10.572], [4.318, 3.92, 11.178], [3.457, 1.497, 5.614], [-0.23, 9.622, 22.447], [3.274, 1.848, 22.655], [8.507, 3.29, 20.821], [9.918, 5.605, 19.36], [2.724, 1.728, 13.402], [6.773, 0.376, 24.036], [3.863, 7.275, 18.25], [6.769, 9.622, 22.449], [5.774, 0.201, 13.745], [8.328, 7.302, 18.266], [1.493, 2.982, 20.933], [5.021, 6.783, 24.467], [7.073, 5.226, 13.994], [3.272, 0.375, 24.034], [8.808, 5.521, 17.486], [3.216, 3.714, 20.142], [2.153, 0.77, 15.254], [1.521, 8.214, 22.932], [8.522, 2.967, 22.951], [8.52, 4.341, 24.421], [1.523, 1.526, 24.471], [0.375, 4.978, 14.376], [5.022, 8.213, 22.931], [-0.332, 7.762, 19.441], [3.224, 7.605, 20.084], [2.85, 8.805, 17.187], [7.462, 2.87, 16.683], [6.692, 4.054, 20.254], [4.095, 1.931, 17.638], [6.771, 5.633, 24.046], [3.271, 5.633, 24.045], [1.236, 7.462, 18.055], [8.521, 6.782, 24.467], [5.02, 9.587, 24.398], [1.347, 9.525, 16.122], [1.519, 4.341, 24.42], [5.022, 2.965, 22.952], [5.029, 3.1, 20.764], [3.36, 2.426, 15.809], [0.931, 1.484, 16.939], [-0.229, 5.632, 24.044], [2.762, 9.455, 19.156], [3.269, 4.373, 22.466], [-0.228, 0.376, 24.035], [1.273, 8.205, 20.761], [3.918, 9.321, 12.125], [3.322, 9.848, 14.489], [-0.23, 4.374, 22.465], [5.021, 4.341, 24.42], [6.772, 4.375, 22.465], [1.164, 3.788, 18.462], [-0.228, 1.851, 22.656], [8.524, 9.586, 24.4], [1.52, 6.782, 24.465], [3.325, 7.253, 15.8], [3.272, 7.096, 22.65], [-0.23, 7.096, 22.648], [8.522, 8.212, 22.932], [-0.226, 9.688, 18.749], [9.419, 3.316, 17.345], [1.523, 2.965, 22.951], [8.522, 1.525, 24.473], [6.771, 7.096, 22.649], [6.773, 1.851, 22.657], [-0.173, 1.905, 19.328], [-0.054, 5.573, 16.285], [-0.2, 3.899, 20.319], [5.024, 1.525, 24.474], [1.522, 9.588, 24.4], [3.597, 0.131, 16.921], [8.66, 8.11, 20.789], [3.267, 9.621, 22.447], [0.191, 0.743, 14.402], [1.358, 0.284, 20.179], [5.849, 2.059, 12.051], [3.661, 3.696, 13.964], [6.07, 5.802, 20.069], [7.272, 4.832, 10.326], [7.399, 4.154, 18.35], [3.878, 3.929, 18.209], [7.601, 4.788, 15.93], [0.549, 7.039, 13.674], [4.998, 8.215, 20.763], [1.057, 9.446, 12.463], [2.428, 0.475, 11.757], [9.932, 10.006, 16.65], [2.213, 3.594, 10.972], [6.048, 1.898, 17.599], [6.85, 7.639, 20.018], [2.321, 5.572, 17.434], [5.276, 8.18, 14.207], [2.6, 5.63, 19.943], [2.157, 7.549, 11.809], [3.003, 1.689, 19.345]]}, "run_times": ["melt and quench of 2 cells with the learned potential PET-MAD, 64 runs (166 atoms): 2,127 to 7,478 s each on 4 vCPUs (AMD EPYC, Intel Xeon).", "r²SCAN relaxation, 128 runs (166 atoms): 109 to 1,569 s each on 16 vCPUs (AMD EPYC, Intel Xeon).", "HSE06 single point, 4 runs (166 atoms): 486 to 1,029 s each on 16 vCPUs (AMD EPYC, Intel Xeon)."]}